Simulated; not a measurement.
{"series": "on α-cristobalite SiO₂(101) with 4.9 single silanols per nm²: first SiMe₂(NMe₂)₂ binds at O–H and loses NMe₂ as HNMe₂; and in this step a molecule puts one oxygen into the grafted atom's bond to Me", "what_changes": "the molecule", "about": "These values are gathered from the members' own records, and the series may have further members that aren't given here. A pair of members is compared in the methods that have both. The methods disagree on it if two put it in opposite orders, each by more than any stated margin, and it's otherwise too close to tell if one is within that margin. Signs are counted likewise. A percentage is null where the mean size is within the margin. Agreement between methods doesn't show that they're right.", "quantities": [{"quantity": "the barrier from the lowest earlier minimum on the surface to the saddle, in eV", "methods_and_checks": ["Plane-wave PAW DFT on slabs in the DFT code, with no zero-point terms. A learned potential proposed the structures, r²SCAN+rVV10 converged them, and any other method is a single point on those. This sort of step hasn't been checked against measurements. Where 17 of our saddles' energies from the gas were set against experiments, mostly for small molecules on silicon and metals, r²SCAN+rVV10 was off by 0.38 eV on average (70% of their mean size), and too low in 16. On the same structures the error was 0.30 eV (55%) in rev-vdW-DF2, 0.28 eV (51%) in RPBE. RPBE has no dispersion term, so can put a state that dispersion binds, as it does a large adsorbed molecule, far too high. The methods' agreement is therefore also counted without it. A value “on a cluster” is a hybrid's on the slab, corrected to the named method on a cluster that is cut from it, and so isn't independent of that hybrid's."], "members": [{"member": "H₂O₂", "note": "Its own record lists a doubt.", "r²SCAN+rVV10": 1.88, "HSE06-D3(BJ)": 2.39, "rev-vdW-DF2": 1.7, "RPBE": 1.76, "ωB97M-V": 2.64}, {"member": "N₂O", "r²SCAN+rVV10": 2.66, "CCSD(T) on a cluster": 2.76, "HSE06-D3(BJ)": 2.94, "rev-vdW-DF2": 2.5, "RPBE": 2.8, "ωB97M-V": 2.78}], "agreement": {"margin": 0.03, "all methods but RPBE and CCSD(T) on a cluster": {"on_each_member's_sign": {"agree": 2, "disagree": 0}, "on_each_pair's_order": {"agree": 1, "disagree": 0}}, "all methods": {"on_each_member's_sign": {"agree": 2, "disagree": 0}, "on_each_pair's_order": {"agree": 1, "disagree": 0}}, "HSE06-D3(BJ) against r²SCAN+rVV10": {"on_each_member's_sign": {"agree": 2, "disagree": 0}, "on_each_pair's_order": {"agree": 1, "disagree": 0}, "mean_difference": 0.395, "mean_absolute_difference_as_percent_of_the_mean_size": 17.4, "mean_absolute_difference_in_changes_between_members_as_percent_of_their_mean_size": 29.5}, "rev-vdW-DF2 against r²SCAN+rVV10": {"on_each_member's_sign": {"agree": 2, "disagree": 0}, "on_each_pair's_order": {"agree": 1, "disagree": 0}, "mean_difference": -0.17, "mean_absolute_difference_as_percent_of_the_mean_size": 7.5, "mean_absolute_difference_in_changes_between_members_as_percent_of_their_mean_size": 2.6}, "ωB97M-V against r²SCAN+rVV10": {"on_each_member's_sign": {"agree": 2, "disagree": 0}, "on_each_pair's_order": {"agree": 1, "disagree": 0}, "mean_difference": 0.44, "mean_absolute_difference_as_percent_of_the_mean_size": 19.4, "mean_absolute_difference_in_changes_between_members_as_percent_of_their_mean_size": 82.1}, "RPBE against r²SCAN+rVV10": {"on_each_member's_sign": {"agree": 2, "disagree": 0}, "on_each_pair's_order": {"agree": 1, "disagree": 0}, "mean_difference": 0.01, "mean_absolute_difference_as_percent_of_the_mean_size": 5.7, "mean_absolute_difference_in_changes_between_members_as_percent_of_their_mean_size": 33.3}}}, {"quantity": "the largest rise on the whole way from the reactants to the products, any desorption included, in eV", "methods_and_checks": ["Plane-wave PAW DFT on slabs in the DFT code, with no zero-point terms. A learned potential proposed the structures, r²SCAN+rVV10 converged them, and any other method is a single point on those. This sort of step hasn't been checked against measurements. Where 17 of our saddles' energies from the gas were set against experiments, mostly for small molecules on silicon and metals, r²SCAN+rVV10 was off by 0.38 eV on average (70% of their mean size), and too low in 16. On the same structures the error was 0.30 eV (55%) in rev-vdW-DF2, 0.28 eV (51%) in RPBE. RPBE has no dispersion term, so can put a state that dispersion binds, as it does a large adsorbed molecule, far too high. The methods' agreement is therefore also counted without it. A value “on a cluster” is a hybrid's on the slab, corrected to the named method on a cluster that is cut from it, and so isn't independent of that hybrid's."], "members": [{"member": "H₂O₂", "note": "Its own record lists a doubt.", "r²SCAN+rVV10": 1.88, "HSE06-D3(BJ)": 2.39, "rev-vdW-DF2": 1.7, "RPBE": 1.76, "ωB97M-V": 2.64}, {"member": "N₂O", "r²SCAN+rVV10": 2.66, "CCSD(T) on a cluster": 2.76, "HSE06-D3(BJ)": 2.94, "rev-vdW-DF2": 2.5, "RPBE": 2.91, "ωB97M-V": 2.78}], "agreement": {"margin": 0.03, "all methods but RPBE and CCSD(T) on a cluster": {"on_each_member's_sign": {"agree": 2, "disagree": 0}, "on_each_pair's_order": {"agree": 1, "disagree": 0}}, "all methods": {"on_each_member's_sign": {"agree": 2, "disagree": 0}, "on_each_pair's_order": {"agree": 1, "disagree": 0}}, "HSE06-D3(BJ) against r²SCAN+rVV10": {"on_each_member's_sign": {"agree": 2, "disagree": 0}, "on_each_pair's_order": {"agree": 1, "disagree": 0}, "mean_difference": 0.395, "mean_absolute_difference_as_percent_of_the_mean_size": 17.4, "mean_absolute_difference_in_changes_between_members_as_percent_of_their_mean_size": 29.5}, "rev-vdW-DF2 against r²SCAN+rVV10": {"on_each_member's_sign": {"agree": 2, "disagree": 0}, "on_each_pair's_order": {"agree": 1, "disagree": 0}, "mean_difference": -0.17, "mean_absolute_difference_as_percent_of_the_mean_size": 7.5, "mean_absolute_difference_in_changes_between_members_as_percent_of_their_mean_size": 2.6}, "ωB97M-V against r²SCAN+rVV10": {"on_each_member's_sign": {"agree": 2, "disagree": 0}, "on_each_pair's_order": {"agree": 1, "disagree": 0}, "mean_difference": 0.44, "mean_absolute_difference_as_percent_of_the_mean_size": 19.4, "mean_absolute_difference_in_changes_between_members_as_percent_of_their_mean_size": 82.1}, "RPBE against r²SCAN+rVV10": {"on_each_member's_sign": {"agree": 2, "disagree": 0}, "on_each_pair's_order": {"agree": 1, "disagree": 0}, "mean_difference": 0.065, "mean_absolute_difference_as_percent_of_the_mean_size": 8.1, "mean_absolute_difference_in_changes_between_members_as_percent_of_their_mean_size": 47.4}}}, {"quantity": "the saddle's energy from the gas, in eV", "methods_and_checks": ["Plane-wave PAW DFT on slabs in the DFT code, with no zero-point terms. A learned potential proposed the structures, r²SCAN+rVV10 converged them, and any other method is a single point on those. This sort of step hasn't been checked against measurements. Where 17 of our saddles' energies from the gas were set against experiments, mostly for small molecules on silicon and metals, r²SCAN+rVV10 was off by 0.38 eV on average (70% of their mean size), and too low in 16. On the same structures the error was 0.30 eV (55%) in rev-vdW-DF2, 0.28 eV (51%) in RPBE. RPBE has no dispersion term, so can put a state that dispersion binds, as it does a large adsorbed molecule, far too high. The methods' agreement is therefore also counted without it. A value “on a cluster” is a hybrid's on the slab, corrected to the named method on a cluster that is cut from it, and so isn't independent of that hybrid's."], "members": [{"member": "H₂O₂", "note": "Its own record lists a doubt.", "r²SCAN+rVV10": 1.18, "HSE06-D3(BJ)": 1.73, "rev-vdW-DF2": 1.07, "RPBE": 1.58, "ωB97M-V": 1.98}, {"member": "N₂O", "r²SCAN+rVV10": 2.37, "CCSD(T) on a cluster": 2.47, "HSE06-D3(BJ)": 2.66, "rev-vdW-DF2": 2.27, "RPBE": 2.91, "ωB97M-V": 2.5}], "agreement": {"margin": 0.03, "all methods but RPBE and CCSD(T) on a cluster": {"on_each_member's_sign": {"agree": 2, "disagree": 0}, "on_each_pair's_order": {"agree": 1, "disagree": 0}}, "all methods": {"on_each_member's_sign": {"agree": 2, "disagree": 0}, "on_each_pair's_order": {"agree": 1, "disagree": 0}}, "HSE06-D3(BJ) against r²SCAN+rVV10": {"on_each_member's_sign": {"agree": 2, "disagree": 0}, "on_each_pair's_order": {"agree": 1, "disagree": 0}, "mean_difference": 0.42, "mean_absolute_difference_as_percent_of_the_mean_size": 23.7, "mean_absolute_difference_in_changes_between_members_as_percent_of_their_mean_size": 21.8}, "rev-vdW-DF2 against r²SCAN+rVV10": {"on_each_member's_sign": {"agree": 2, "disagree": 0}, "on_each_pair's_order": {"agree": 1, "disagree": 0}, "mean_difference": -0.105, "mean_absolute_difference_as_percent_of_the_mean_size": 5.9, "mean_absolute_difference_in_changes_between_members_as_percent_of_their_mean_size": 0.8}, "ωB97M-V against r²SCAN+rVV10": {"on_each_member's_sign": {"agree": 2, "disagree": 0}, "on_each_pair's_order": {"agree": 1, "disagree": 0}, "mean_difference": 0.465, "mean_absolute_difference_as_percent_of_the_mean_size": 26.2, "mean_absolute_difference_in_changes_between_members_as_percent_of_their_mean_size": 56.3}, "RPBE against r²SCAN+rVV10": {"on_each_member's_sign": {"agree": 2, "disagree": 0}, "on_each_pair's_order": {"agree": 1, "disagree": 0}, "mean_difference": 0.47, "mean_absolute_difference_as_percent_of_the_mean_size": 26.5, "mean_absolute_difference_in_changes_between_members_as_percent_of_their_mean_size": 11.8}}}, {"quantity": "the adsorption energy, in eV", "methods_and_checks": ["Plane-wave PAW DFT on slabs in the DFT code, with no zero-point terms. A learned potential proposed the structures, r²SCAN+rVV10 converged them, and any other method is a single point on those. This sort of step hasn't been checked against measurements. Where 17 of our saddles' energies from the gas were set against experiments, mostly for small molecules on silicon and metals, r²SCAN+rVV10 was off by 0.38 eV on average (70% of their mean size), and too low in 16. On the same structures the error was 0.30 eV (55%) in rev-vdW-DF2, 0.28 eV (51%) in RPBE. RPBE has no dispersion term, so can put a state that dispersion binds, as it does a large adsorbed molecule, far too high. The methods' agreement is therefore also counted without it. A value “on a cluster” is a hybrid's on the slab, corrected to the named method on a cluster that is cut from it, and so isn't independent of that hybrid's."], "members": [{"member": "H₂O₂", "note": "Its own record lists a doubt.", "r²SCAN+rVV10": -0.7, "CCSD(T) on a cluster": -0.65, "HSE06-D3(BJ)": -0.66, "rev-vdW-DF2": -0.63, "RPBE": -0.18, "ωB97M-V": -0.66}, {"member": "N₂O", "r²SCAN+rVV10": -0.29, "CCSD(T) on a cluster": -0.28, "HSE06-D3(BJ)": -0.28, "rev-vdW-DF2": -0.24, "RPBE": 0.11, "ωB97M-V": -0.28}], "agreement": {"margin": 0.03, "all methods but CCSD(T) on a cluster and RPBE": {"on_each_member's_sign": {"agree": 2, "disagree": 0}, "on_each_pair's_order": {"agree": 1, "disagree": 0}}, "all methods": {"on_each_member's_sign": {"agree": 1, "disagree": 1}, "on_each_pair's_order": {"agree": 1, "disagree": 0}}, "HSE06-D3(BJ) against r²SCAN+rVV10": {"on_each_member's_sign": {"agree": 2, "disagree": 0}, "on_each_pair's_order": {"agree": 1, "disagree": 0}, "mean_difference": 0.025, "mean_absolute_difference_as_percent_of_the_mean_size": 5.1, "mean_absolute_difference_in_changes_between_members_as_percent_of_their_mean_size": 7.3}, "rev-vdW-DF2 against r²SCAN+rVV10": {"on_each_member's_sign": {"agree": 2, "disagree": 0}, "on_each_pair's_order": {"agree": 1, "disagree": 0}, "mean_difference": 0.06, "mean_absolute_difference_as_percent_of_the_mean_size": 12.1, "mean_absolute_difference_in_changes_between_members_as_percent_of_their_mean_size": 4.9}, "ωB97M-V against r²SCAN+rVV10": {"on_each_member's_sign": {"agree": 2, "disagree": 0}, "on_each_pair's_order": {"agree": 1, "disagree": 0}, "mean_difference": 0.025, "mean_absolute_difference_as_percent_of_the_mean_size": 5.1, "mean_absolute_difference_in_changes_between_members_as_percent_of_their_mean_size": 7.3}, "CCSD(T) on a cluster against r²SCAN+rVV10": {"on_each_member's_sign": {"agree": 2, "disagree": 0}, "on_each_pair's_order": {"agree": 1, "disagree": 0}, "mean_difference": 0.03, "mean_absolute_difference_as_percent_of_the_mean_size": 6.1, "mean_absolute_difference_in_changes_between_members_as_percent_of_their_mean_size": 9.8}, "RPBE against r²SCAN+rVV10": {"on_each_member's_sign": {"agree": 1, "disagree": 1}, "on_each_pair's_order": {"agree": 1, "disagree": 0}, "mean_difference": 0.46, "mean_absolute_difference_as_percent_of_the_mean_size": 92.9, "mean_absolute_difference_in_changes_between_members_as_percent_of_their_mean_size": 29.3}}}, {"quantity": "the reaction energy, in eV", "methods_and_checks": ["Plane-wave PAW DFT on slabs in the DFT code, with no zero-point terms. A learned potential proposed the structures, r²SCAN+rVV10 converged them, and any other method is a single point on those. This sort of step hasn't been checked against measurements. Where 17 of our saddles' energies from the gas were set against experiments, mostly for small molecules on silicon and metals, r²SCAN+rVV10 was off by 0.38 eV on average (70% of their mean size), and too low in 16. On the same structures the error was 0.30 eV (55%) in rev-vdW-DF2, 0.28 eV (51%) in RPBE. RPBE has no dispersion term, so can put a state that dispersion binds, as it does a large adsorbed molecule, far too high. The methods' agreement is therefore also counted without it. A value “on a cluster” is a hybrid's on the slab, corrected to the named method on a cluster that is cut from it, and so isn't independent of that hybrid's."], "members": [{"member": "H₂O₂", "note": "Its own record lists a doubt.", "r²SCAN+rVV10": -3.77, "HSE06-D3(BJ)": -3.75, "rev-vdW-DF2": -3.58, "RPBE": -3.31, "ωB97M-V": -3.84}, {"member": "N₂O", "r²SCAN+rVV10": -3.04, "HSE06-D3(BJ)": -3.13, "rev-vdW-DF2": -2.84, "RPBE": -2.57, "ωB97M-V": -3.67}], "agreement": {"margin": 0.03, "all methods but RPBE": {"on_each_member's_sign": {"agree": 2, "disagree": 0}, "on_each_pair's_order": {"agree": 1, "disagree": 0}}, "all methods": {"on_each_member's_sign": {"agree": 2, "disagree": 0}, "on_each_pair's_order": {"agree": 1, "disagree": 0}}, "HSE06-D3(BJ) against r²SCAN+rVV10": {"on_each_member's_sign": {"agree": 2, "disagree": 0}, "on_each_pair's_order": {"agree": 1, "disagree": 0}, "mean_difference": -0.035, "mean_absolute_difference_as_percent_of_the_mean_size": 1.6, "mean_absolute_difference_in_changes_between_members_as_percent_of_their_mean_size": 15.1}, "rev-vdW-DF2 against r²SCAN+rVV10": {"on_each_member's_sign": {"agree": 2, "disagree": 0}, "on_each_pair's_order": {"agree": 1, "disagree": 0}, "mean_difference": 0.195, "mean_absolute_difference_as_percent_of_the_mean_size": 5.7, "mean_absolute_difference_in_changes_between_members_as_percent_of_their_mean_size": 1.4}, "ωB97M-V against r²SCAN+rVV10": {"on_each_member's_sign": {"agree": 2, "disagree": 0}, "on_each_pair's_order": {"agree": 1, "disagree": 0}, "mean_difference": -0.35, "mean_absolute_difference_as_percent_of_the_mean_size": 10.3, "mean_absolute_difference_in_changes_between_members_as_percent_of_their_mean_size": 76.7}, "RPBE against r²SCAN+rVV10": {"on_each_member's_sign": {"agree": 2, "disagree": 0}, "on_each_pair's_order": {"agree": 1, "disagree": 0}, "mean_difference": 0.465, "mean_absolute_difference_as_percent_of_the_mean_size": 13.7, "mean_absolute_difference_in_changes_between_members_as_percent_of_their_mean_size": 1.4}}}]}